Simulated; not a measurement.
{"formula": "Y6ZnTe3S2", "space_group": "C2/m", "property": "electric field gradients and quadrupole couplings", "method": {"name": "r²SCAN+rVV10", "program": "dft", "known_error": "In our tests on 74 crystals, 83 quadrupole couplings of various elements lay typically 10% from the measured ones, and within 25% four times in five, though small ones can be far off."}, "notes": ["Spin–orbit coupling is left out, which can move the gradients at and beside Te. In our tests it moved some heavy elements' by next to nothing, and Bi's in Bi₂Se₃ by over half."], "caution": "Some of these results are doubtful; see the notes after them.", "values": {"sites": null}, "structure": {"cell": {"a": 7.132, "b": 12.34, "c": 7.376, "beta": 108.71}, "sites": [["Y", "4i", 0.2594, 0, 0.7842], ["Y", "8j", 0.2374, 0.1656, 0.216], ["Zn", "2a", 0, 0, 0], ["Te", "2d", 0, 0.5, 0.5], ["Te", "4h", 0, 0.1681, 0.5], ["S", "4g", 0, 0.3339, 0]], "relaxed_in": "r²SCAN+rVV10", "starting_structure": "a calculated one from the Alexandria database"}, "ground_state": {"method": "r²SCAN+rVV10", "program": "dft", "energy_above_hull_meV_per_atom": 20, "magnetic_order": "none"}, "notes_on_the_results": {"notes": ["The gradients are for atoms at rest. Vzz is the tensor's principal value of largest size, in 10²¹ V/m², and η its asymmetry. C_Q is the size of eQVzz/h, for ⁶⁷Zn, which has spin 5/2 and Q = +122 mb (Stone, IAEA, INDC(NDS)-0833, 2021). A site's number counts its element's sites in the structure's order. None is given as a value, since a gradient at Zn didn't settle.", "The gradient at Zn didn't settle, since its Vzz of about +0.45 changes by 0.14 on a coarser mesh of k-points.", "Vzz at other sites: Y1 −4.50, Y2 −4.76, Te1 +6.87, Te2 +5.90, S +0.07 (with η = 0.91, so of unsure sign).", "At another element's site that isn't called unsure, a coarser mesh of k-points may change the gradient by up to a quarter, or by 0.04 × 10²¹ V/m² where it is small."]}, "run_times": {"this_property": ["r²SCAN+rVV10 single point with electric field gradients, 2 runs (12 atoms): 16 s (288 k-points) and 30 s (648 k-points) on 16 vCPUs (AMD EPYC)."]}}